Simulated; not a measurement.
{"formula": "La2AgAl3", "space_group": "Fmmm", "property": "electric field gradients and quadrupole couplings", "method": {"name": "r²SCAN", "program": "dft", "known_error": "In our tests on 74 crystals, 83 quadrupole couplings of various elements lay typically 10% from the measured ones, and within 25% four times in five, though small ones can be far off."}, "notes": ["The gradients are for atoms at rest. Vzz is the tensor's principal value of largest size. A coupling is the size of eQVzz/h, for the isotope's tabulated quadrupole moment Q (Stone, IAEA, INDC(NDS)-0833, 2021). A site's number counts its element's sites in the structure's order."], "caution": "Some of these results are doubtful; see the notes after them.", "structure": {"cell": {"a": 8.094, "b": 9.276, "c": 16.066}, "sites": [["La", "8f", 0.25, 0.25, 0.25], ["La", "8g", 0.2403, 0, 0], ["Ag", "8i", 0, 0, 0.1682], ["Al", "8i", 0, 0, 0.336], ["Al", "16m", 0, 0.2449, 0.417]], "relaxed_in": "r²SCAN", "starting_structure": "a calculated one from the Alexandria database"}, "values": {"sites": {"La1": {"Vzz_1e21_V_per_m2": 2.46, "asymmetry": 0.36, "isotope": "139La", "quadrupole_coupling_size_MHz": 12.2, "highest_NQR_line_MHz": 2.59}, "La2": {"Vzz_1e21_V_per_m2": 1.81, "asymmetry": 0.58, "isotope": "139La", "quadrupole_coupling_size_MHz": 9.04, "highest_NQR_line_MHz": 1.87}, "Ag": {"Vzz_1e21_V_per_m2": 15.5, "asymmetry": 0.01}, "Al1": {"Vzz_1e21_V_per_m2": 1.31, "asymmetry": 0.08, "Vzz_axis": "along a", "isotope": "27Al", "quadrupole_coupling_size_MHz": 4.64, "highest_NQR_line_MHz": 1.39}, "Al2": {"Vzz_1e21_V_per_m2": 2.28, "asymmetry": 0.08, "Vzz_axis": "along a", "isotope": "27Al", "quadrupole_coupling_size_MHz": 8.09, "highest_NQR_line_MHz": 2.42}}}, "ground_state": {"method": "r²SCAN", "program": "dft", "energy_above_hull_meV_per_atom": 42, "magnetic_order": "none"}, "notes_on_the_results": {"notes": ["By Löwdin's projections, Al1's p orbital along the axis of Vzz holds 0.84 electrons, and the two across it 0.82 each on average; Al2's p orbital along the axis of Vzz holds 0.73 electrons, and the two across it 0.82 each on average. These counts move charge from anions to cations, so they compare only between sites with like neighbours, and to about 0.03 electron. In our tests an imbalance of under 0.2 electron followed the gradient poorly.", "At La1, La2 and Ag, a coarser mesh of k-points may change the gradient by up to a quarter, or by 0.04 × 10²¹ V/m² where it is small.", "The remaining notes are on the crystal's structure and ground state.", "Another structure of this formula, one built by analogy with a form of Sr₂AgAl₃, in space group Cm, lies 29 meV per atom below the crystal."]}, "run_times": {"this_property": ["r²SCAN single point with electric field gradients, 2 runs (12 atoms): 15 s (288 k-points) and 17 s (720 k-points) on 16 vCPUs (Intel Xeon).", "r²SCAN single point (12 atoms, 288 k-points): 26 s on 16 vCPUs (Intel Xeon).", "Together these used 15 vCPU-minutes."]}}